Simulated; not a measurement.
{"formula": "KNaCoO3", "space_group": "C2/c", "property": "orbital make-up of the electronic states", "method": {"name": "r²SCAN+U (U = 2.3 eV on Co), with Löwdin's projections of the states", "program": "our DFT code", "known_error": "In our tests on eleven compounds of Cr to Ni, VASP's U, which acts on other orbitals than our DFT code's, gave the d states 1 to 9 points more of the valence edge, in one made the lowest empty state another band's, and moved the d states' centre up by up to 0.4 eV and the anion's p down by up to 0.6 in the five where those were compared, while another choice of orbitals often changes a share by 10 to 60% of itself."}, "notes": ["Our DFT code projects the states on free atoms' orbitals, made orthogonal by Löwdin's method, and our own script averages over energy, so counts and shares are approximate.", "A shell's centre is the mean energy of the middle 80% of its filled states, over all its element's atoms, and its marks are the means around their 10% and 90% points. Its count includes its share of the bonds, so a formally empty shell has one too.", "What a shell has below the lowest energy that is counted, as in the 2s bands of N, O and F, is left out, so its count can be short.", "Energies are from the valence-band top, and states are counted down to −12 eV, or −17 for K 3p. A shell may have gaps between its marks, so its centre is a mean and needn't be a level. Weight in a distant band can pull a mark far out, and the centre too.", "The U lowers the filled states of the shell that it acts on and raises the empty ones, so these figures depend on its size.", "The shares of the highest filled and the lowest empty state are means over any states that are degenerate with them. Those within 0.3 eV can differ, since a flatter band nearby can outweigh that state.", "The rest of the states lies in shells that aren't named, such as most elements' outer s, or in no orbital, as between the atoms. Most metals' empty p shells aren't projected on, so their neighbours' counts and shares take in part of that weight.", "The remaining notes are on the crystal's structure and ground state.", "In our tests on oxides, the gap in r²SCAN with a U missed measured ones by 0.5 eV on average, and was about as often too wide as too narrow.", "r²SCAN+U can choose the wrong magnetic order, or give one to a crystal that really has none."], "caution": "The crystal's structure or ground state is in some doubt; see the notes after the results.", "values": {"filled_shells": {"K 3p": {"electrons_per_atom": 5.9, "centre_eV": -12.17, "lower_mark_eV": -12.3, "upper_mark_eV": -12.0}, "Co 3d": {"electrons_per_atom": 6.8, "centre_eV": -4.13, "lower_mark_eV": -6.1, "upper_mark_eV": -0.9}, "O 2p": {"electrons_per_atom": 5.0, "centre_eV": -2.24, "lower_mark_eV": -4.8, "upper_mark_eV": -0.5}}, "shares_within_0.3_eV_of_the_valence_band_top_percent": {"O 2p": 75, "Co 3d": 23, "the rest": 3}, "shares_within_0.3_eV_of_the_conduction_band_bottom_percent": {"O 2p": 59, "Co 3d": 35, "the rest": 6}, "shares_of_the_highest_filled_state_percent": {"O 2p": 65, "Co 3d": 34, "the rest": 2}, "shares_of_the_lowest_empty_state_percent": {"O 2p": 56, "Co 3d": 36, "the rest": 9}}, "structure": {"cell": {"a": 5.596, "b": 10.947, "c": 5.274, "beta": 98.64}, "sites": [["K", "4e", 0, 0.2444, 0.25], ["Na", "4e", 0, 0.9224, 0.25], ["Co", "4e", 0, 0.5558, 0.25], ["O", "4e", 0, 0.7138, 0.25], ["O", "8f", 0.2076, 0.4629, 0.5036]], "relaxed_in": "r²SCAN+U (U = 2.3 eV on Co)", "starting_structure": "a calculated one from the Alexandria database"}, "ground_state": {"method": "r²SCAN+U", "program": "our DFT code", "energy_above_hull_meV_per_atom": 31, "magnetic_order": "antiferromagnetic"}, "notes_on_the_results": {"notes": ["The highest energy at which K 3p holds most of the states is −11.89 eV, and the next band begins 5.60 eV above that.", "The remaining notes are on the crystal's structure and ground state.", "The electrons with a U may settle in several states, and this is the lowest that a search found in this cell."]}, "run_times": {"this_property": ["Our DFT code, r²SCAN+U single point with density of states (12 atoms, 5×5×5 k-mesh, 11×11×11 k-mesh for the density of states, spin-polarised): 1.7 min on 16 vCPUs (Intel Xeon)."]}}